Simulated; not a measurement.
{"formula": "LaRh3SnB", "space_group": "Cmcm", "property": "optical response and colour of a metal", "method": {"name": "r²SCAN", "program": "dft", "known_error": "In our tests on 21 metals, its reflectance near 633 nm missed the measured one by 4 percentage points in the median, but by 19 to 28 in copper, TiN and AuAl₂, and in an earlier test by 38 in VN."}, "notes": ["The spectrum is that of independent particles, without local fields or spin–orbit coupling. The free electrons' damping isn't calculated, but taken as 0.1 eV. The transitions between bands are smeared by 0.1 eV, and their lifetimes, which would smooth peaks and dips, are left out.", "A reflectance is a flat surface's at normal incidence, and the colour is that of its mirror reflection in daylight. They and ε are means over polarisations. The film is free-standing and has that mean ε, and the sunlight is AM1.5G. The sphere is far smaller than the wavelength, and a value for a range is a mean over photon energy.", "r²SCAN misplaces the f levels of La, so the transitions from or to them are unreliable.", "The lowest plasmon is taken as the first energy at which ε₁ rises through zero with an ε₂ under 2, or under 5 if that zero is sharp. The strongest peak of energy loss can lie far higher. Over 8 eV ε₁ often grazes zero, so the plasmon can be many eV wide, and another zero could have counted. Its energy hasn't been tested against measurement."], "values": {"unscreened_plasma_energy_of_free_electrons_eV": 2.44, "least_unscreened_plasma_energy_over_polarisations_eV": 1.96, "polarisation_of_plasmon_and_onset": "along b", "lowest_plasmon_eV": 8.24, "interband_onset_eV": null, "reflectance_percent": {"450 nm": 47, "550 nm": 49, "633 nm": 51, "650 nm": 50}, "permittivity_at_633_nm": {"ε1": 4.0, "ε2": 20}, "interband_ε2": {"0.5 eV": 26, "0.75 eV": 32, "1 eV": 29, "1.25 eV": 28, "1.5 eV": 25, "2 eV": 19, "3 eV": 13, "5 eV": 7.1}, "colour_CIELAB": {"L*": 75, "a*": 1, "b*": 2, "C*": 3}, "sunlight_absorbed_by_an_opaque_piece_percent": 48, "daylight_through_a_10_nm_film_percent": 26, "width_of_hyperbolic_range_eV": 0.0, "absorption_of_a_small_sphere_in_water_um2_per_um3": {"400 to 700 nm": 15, "700 to 1350 nm": 4.9}, "mean_interband_ε2_from_800_to_2500_nm": 29}, "structure": {"cell": {"a": 5.896, "b": 12.789, "c": 5.891}, "sites": [["La", "4c", 0, 0.2478, 0.25], ["Rh", "4c", 0, 0.6827, 0.25], ["Rh", "8e", 0.2639, 0, 0], ["Sn", "4c", 0, 0.8826, 0.25], ["B", "4c", 0, 0.5219, 0.25]], "relaxed_in": "r²SCAN", "starting_structure": "a calculated one from the Alexandria database"}, "ground_state": {"method": "r²SCAN", "program": "dft", "energy_above_hull_meV_per_atom": 86, "magnetic_order": "none"}, "notes_on_the_results": {"notes": ["The free electrons' plasma energy is 2.44 eV (2.0 along a, 2.7 along b and 2.6 along c). The plasmon is given for light polarised along b, where the crystal conducts best. That polarisation's ε₁ first rises through zero at 0.43 eV, but with an ε₂ of 24 that is too damped to count as a plasmon. The lowest zero that is sharp, or has little loss, is the plasmon at 8.24 eV.", "Up to 8 eV, the mean ε₂ of the transitions between bands has a local peak of 35 at 0.7 eV. For light polarised along b, the ε₂ of the transitions between bands is already over 1 at 0.3 eV, the lowest energy that is looked at, so no onset is given. A clear window, in which it stays under 1 just above the plasmon, is looked for only where the plasmon lies under 5 eV.", "At 633 nm, depending on the polarisation, it reflects 52% along a, 48% along b and 51% along c, a contrast of 5 points by the unrounded values.", "The absorption of a small sphere of it in water has no strong, clear peak between 0.5 and 5 eV, but rises to 61 μm² per μm³ by 5 eV. The sphere's plasmon needs ε₁ near −3.5 and a small ε₂.", "From 4.61 eV to 5.42 eV, ε₁ is negative for one polarisation and positive for another, and that is the widest of several such stretches. But to count as hyperbolic it has to be larger in size than ε₂ in both, and no such range is 0.05 eV wide. Within that stretch it comes nearest at 5.27 eV, where ε is 0.30 + 6.8i along a, −0.79 + 5.6i along b and 0.92 + 6.7i along c."]}, "run_times": {"this_property": ["r²SCAN single point with independent-particle optics (12 atoms, 256 k-points, 199 bands, k·p interpolation between the k-points): 7.1 min on 4 vCPUs (Intel Xeon)."]}}